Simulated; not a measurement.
{"formula": "Ti8IrPd3", "space_group": "P4/mmm", "property": "relaxed structure and formation energy", "method": {"name": "r²SCAN", "program": "dft", "known_error": "On alloys and other crystals with few anions or none in our tests, it missed measured formation enthalpies by 0.05 eV per atom and volumes by 1.5% on average. Its competing phases and elements may have used any of our builds. Put on one zero, their energies agreed within 0.13 meV per atom in nine of ten, but about one magnetic run in fifty ended in another state."}, "notes": ["A learned potential took the relaxation's first steps, and DFT finished it. No distortion of lower symmetry was looked for, except any that an order of spins or orbitals brings, so the crystal may be unstable against one.", "The values with spin–orbit coupling rest on a further run, with no atom moved. All the others leave it out.", "The hull is built from a list of measured and predicted phases of these elements, in the same method. Most of those were relaxed by a learned potential and then loosely by DFT, which in a few left the potential's cell as it was.", "In our tests the cohesive energies of 22 transition metals missed by 0.4 eV per atom on average, and a compound carries its elements' errors in proportion.", "The states at the Fermi level are averaged over about 0.1 eV.", "A label such as Ti1 counts that element's sites, in the structure's order.", "The formation energy is relative to ω-Ti (lower in r²SCAN than its usual form), fcc Ir and fcc Pd (ferromagnetic in r²SCAN, unlike the real metal; the moments lower that metal by about 10 meV per Pd atom).", "Our list of phases has no other structure of this formula, so none was compared."], "structure": {"cell": {"a": 3.083, "c": 19.893}, "sites": [["Ti", "2g", 0, 0, 0.1655], ["Ti", "2g", 0, 0, 0.3309], ["Ti", "2h", 0.5, 0.5, 0.0794], ["Ti", "2h", 0.5, 0.5, 0.4174], ["Ir", "1a", 0, 0, 0], ["Pd", "1b", 0, 0, 0.5], ["Pd", "2h", 0.5, 0.5, 0.2482]], "relaxed_in": "r²SCAN", "before_relaxation": {"source": "a guess, made by putting other elements into another crystal's structure, and relaxing or resizing it with learned potentials", "space_group": "P4/mmm", "cell": {"a": 3.106, "c": 19.695}, "sites": [["Ti", "2g", 0, 0, 0.1658], ["Ti", "2g", 0, 0, 0.331], ["Ti", "2h", 0.5, 0.5, 0.0796], ["Ti", "2h", 0.5, 0.5, 0.4176], ["Ir", "1a", 0, 0, 0], ["Pd", "1b", 0, 0, 0.5], ["Pd", "2h", 0.5, 0.5, 0.2484]]}}, "values": {"formation_energy_eV_per_atom": -0.531, "energy_above_hull_meV_per_atom": 4, "cohesive_energy_eV_per_atom": 5.27, "band_gap_eV": 0.0, "states_at_fermi_level_per_eV_per_atom": 0.57, "unenhanced_sommerfeld_coefficient_mJ_per_K2_per_mol_of_atoms": 1.35, "density_g_per_cm3": 7.86, "volume_Å3_per_atom": 15.76, "magnetic_order": "none", "formation_energy_with_spin_orbit_eV_per_atom": -0.529, "band_gap_with_spin_orbit_eV": 0.0, "states_at_fermi_level_with_spin_orbit_per_eV_per_atom": 0.57, "dimensions_of_bonding": 3, "is_polar": false, "nearest_neighbours_Å": {"Ti–Ir": 2.69, "Ti–Pd": 2.73}, "neighbours": {"Ti1": "4 Pd at 2.73 Å, 9 Ti (4 at 2.77, 4 at 3.08 and 1 at 3.29 Å) and 1 Ir at 3.29 Å", "Ti2 and Ti4": "4 Pd at 2.73 Å and 9 Ti at 2.78 to 3.29 Å", "Ti3": "4 Ir at 2.69 Å and 9 Ti (4 at 2.77, 4 at 3.08 and 1 at 3.16 Å)", "Ir": "10 Ti (8 at 2.69 and 2 at 3.29 Å) and 4 Ir at 3.08 Å", "Pd1 and Pd2": "8 Ti at 2.73 Å and 4 Pd at 3.08 Å"}, "lowest_mixture_of_other_formulas": [{"formula": "Ti2Pd", "space_group": "I4/mmm", "share_of_atoms": 0.75, "formation_energy_eV_per_atom": -0.453, "structure_is_from": "the Materials Project"}, {"formula": "Ti2Ir", "space_group": "I4/mmm", "share_of_atoms": 0.25, "formation_energy_eV_per_atom": -0.781, "structure_is_by_analogy": true}], "energy_above_that_mixture_meV_per_atom": 4}, "notes_on_the_results": {"notes": ["The relaxed crystal is itself among the listed phases, one built by analogy with a form of Zr₈Pd₃Ag.", "No lower state came from starting with parallel spins."]}, "run_times": {"relaxation_and_ground_state": ["The learned potential PET-MAD, first guess at the structure, which DFT may not use (12 atoms): 9 s on 4 vCPUs (AMD EPYC).", "r²SCAN single point, 5 runs (12 atoms): from 9 s (162 k-points, light settings) to 21 s (162 k-points, spin-polarised, light settings) on 4 vCPUs (AMD EPYC), summing to 86 s.", "r²SCAN relaxation, 2 runs (12 atoms): 7 s (196 k-points, 6 steps) and 19 s (512 k-points, 5 steps) on 16 vCPUs (AMD EPYC).", "r²SCAN single point with band energies (12 atoms, 242 k-points, bands at 147 k-points): 14 s on 16 vCPUs (AMD EPYC).", "r²SCAN single point with density of states (12 atoms, 98 k-points, 784-point k-mesh for the density of states): 22 s on 4 vCPUs (AMD EPYC).", "r²SCAN+SOC single point with density of states (12 atoms, 98 k-points, 784-point k-mesh for the density of states): 30 s on 16 vCPUs (AMD EPYC).", "Together these used 26 vCPU-minutes."]}}